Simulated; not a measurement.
{"formula": "La3SbS6", "space_group": "Cmc2_1", "property": "point defect", "of": {"defect": "F on S's site", "site": ["S", "8b", 0.1638, 0.024, 0.2892]}, "method": {"name": "HSE06 supercell at one k-point, with the atoms held where r²SCAN+rVV10 left them after a search in PBEsol, and corrected for its size", "program": "VASP 6.6.1, with our DFT code for the band gap and the permittivities, and pydefect 0.10.1 for the correction"}, "notes": ["Charges from +1 to −1 were calculated, in a supercell of 60 atoms whose images lie 11.3 Å apart. There, at one mean-value k-point, away from Γ, VASP relaxed 13 defect structures with PBEsol, and then, with r²SCAN+rVV10, the best at each charge that the defect held. A relaxation stops, often at its first step in the second functional, once it is predicted to gain under 4 meV more in the first or 8 meV in the second, and that gain is counted. One that runs out of steps may have up to 50 meV left. The size correction (after Kumagai and Oba) uses a static permittivity of 14 to 35 by axis. Of three sites it is on the one that is lowest at a charge of +1, by 0.11 and 0.17 eV in PBEsol. Its other charges were started only there, and on another site its levels may differ. Of the four sites that S has, only three were calculated.", "Only the nearest neighbours are listed, so longer bonds may be left out.", "The remaining notes are on the crystal's structure and ground state.", "The gap in r²SCAN+rVV10 is typically 20 to 30% too narrow, by our tests."], "caution": "Some of these results are doubtful; see the notes after them.", "structure": {"cell": {"a": 11.065, "b": 13.846, "c": 7.078}, "sites": [["La", "4a", 0, 0.0998, 0], ["La", "8b", 0.186, 0.3979, 0.0814], ["Sb", "4a", 0, 0.326, 0.6091], ["S", "4a", 0, 0.2699, 0.2306], ["S", "4a", 0, 0.4849, 0.8358], ["S", "8b", 0.162, 0.2412, 0.7846], ["S", "8b", 0.1638, 0.024, 0.2892]], "relaxed_in": "r²SCAN+rVV10", "starting_structure": "a calculated one from the Alexandria database"}, "values": {"host_band_gap_eV": 1.99, "stable_charges": null, "transition_levels": [{"charges": "+1/-1", "above_valence_band_eV": null, "below_conduction_band_eV": null}]}, "ground_state": {"method": "r²SCAN+rVV10", "program": "our DFT code", "energy_above_hull_meV_per_atom": 49, "magnetic_order": "none"}, "notes_on_the_results": {"notes": ["VASP then ran HSE06 on four of the defect's structures and on the perfect cell, with the atoms held. Those are the states that were stable in r²SCAN or might become so, and the hybrid hasn't tested any other charge. The valence-band top is the perfect cell's highest level, moved by r²SCAN's step from its k-point to the true top, and the gap of 2.0 eV is HSE06's by our DFT code. These values leave out spin–orbit coupling, which narrows the ground state's gap by 0.02 eV.", "The study in r²SCAN has these doubts. At a charge of −1, but for the move of the conduction-band bottom to HSE06's, electrons are bound hardly more deeply than in the perfect crystal, if at all, and may lie on the host. So that charge isn't counted. Whether a charge more negative than +1 is stable isn't known, since that turns on an energy that this method can't give. The hybrid ran only on its structures, so a level beside a charge of −1 isn't settled here either.", "As the Fermi level rises through the gap, the defect's charge seems to go from +1 to −1. (+1/−1) isn't settled: at a charge of 0, the study in r²SCAN, with self-interaction taken out, traps its electron, and the hybrid binds it less than that study does, and by under 0.6 eV if at all, on a structure from that study. Whatever that state's energy, the charges +1 and −1 cross 1.47 eV above the valence-band top and 0.51 eV below the conduction-band bottom, so the donor level is at least that deep. The charge of −1 may not be stable at all, since the state at a charge of 0 may lie lower.", "Counting from the valence-band top, the study from r²SCAN+rVV10's energies, in the same gap, has (+1/−1) at 1.36 eV. Not all of that study's levels are settled.", "At a charge of +1, it has 3 La at 2.47 to 2.85 Å, where S had 4 La at 2.82 to 2.93 Å (of which 1 La is now 3.51 Å away), and lies 0.5 Å off the site. At a charge of −1, it has 3 La at 2.47 to 3.04 Å, where S had 4 La at 2.82 to 2.93 Å (of which 1 La is now 3.44 Å away), and lies 0.5 Å off the site, and one Sb atom has moved 1.0 Å away from the defect's site.", "Much of the conduction-band bottom lies on La, whose 4f levels r²SCAN+rVV10 misplaces, so the defect's levels are less sure than usual.", "These further numbers aren't settled. A state at a charge of 0 isn't counted, since a carrier is bound less than in r²SCAN with its self-interaction taken out. If it is counted, then by HSE06's own states, at +1, 0 and −1, the metastable (+1/0) lies 0.28 eV below the conduction-band bottom."], "on_the_method": {"known_error": "Twenty donors' levels were 0.13 eV from measured ones on average, but the eight deeper than 0.1 eV were 0.3 off and the worst 1.2."}}, "run_times": {"this_property": ["Our DFT code, r²SCAN single point (20 atoms, 16 k-points): 22 s on 4 vCPUs (AMD EPYC).", "Our DFT code, r²SCAN single point (20 atoms, 90 k-points): 33 s on 16 vCPUs (Intel Xeon).", "Our DFT code, r²SCAN single point with band energies, 2 runs (20 atoms, 16 k-points): 20 s (bands at 40 k-points) and 33 s (bands at 48 k-points) on 16 vCPUs (AMD EPYC).", "Our DFT code, HSE06 single point with band energies (20 atoms, 16 k-points, bands at 4 k-points): 3.6 min on 16 vCPUs (AMD EPYC).", "Our DFT code, r²SCAN single point with band energies (20 atoms, 36 k-points, bands at 4 k-points): 49 s on 4 vCPUs (Intel Xeon).", "Our DFT code, r²SCAN DFPT Γ-point phonons, permittivity and Born charges with their ground state (20 atoms, 32 k-points, further k-points of its own for the field's response): 68 s on 16 vCPUs (AMD EPYC).", "pydefect, finite-size charge corrections, 20 runs: 2 to 4 s each on 4 vCPUs (AMD EPYC), summing to 56 s.", "Its runs, timed or not, include those on the perfect crystal, and the semilocal search for the defect's structures."]}}